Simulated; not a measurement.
{"formula": "NaBaLaBr6", "space_group": "P-31c", "property": "Bader charges", "method": {"name": "r²SCAN+rVV10, with Bader's analysis of the density", "program": "our DFT code", "known_error": "In our tests on over 100 crystals, our DFT code's and VASP's mean charges of an element differed by 0.01 e in the median, and by about 0.3 e at most, in perchlorates, where our DFT code's match a calculation with all the electrons."}, "notes": ["A Bader charge is not an oxidation state: in a salt it's usually smaller, and in an alloy it also counts how the atoms share the space.", "Our own script averages the atoms' charges, and gives any maximum of the density on a bond between two like atoms of a non-metal or metalloid to those atoms.", "The remaining notes are on the crystal's structure and ground state.", "The gap of a halide in r²SCAN+rVV10 is typically 25 to 35% too narrow, by our tests."], "structure": {"cell": {"a": 7.496, "c": 13.727}, "sites": [["Na", "2c", "1/3", "2/3", 0.25], ["Ba", "2b", 0, 0, 0], ["La", "2d", "2/3", "1/3", 0.25], ["Br", "12i", -0.0018, 0.3573, 0.6284]], "relaxed_in": "r²SCAN+rVV10", "starting_structure": "a calculated one from the Alexandria database"}, "values": {"mean_charges_e": {"Na": 0.87, "Ba": 1.6, "La": 2.03, "Br": -0.75}, "mean_basin_volumes_Å3": {"Na": 9.4, "Ba": 29.0, "La": 21.7, "Br": 44.5}}, "ground_state": {"method": "r²SCAN+rVV10", "program": "our DFT code", "energy_above_hull_meV_per_atom": 87, "magnetic_order": "none"}, "notes_on_the_results": {"notes": ["The basins leave out 2% of the cell, where the density is under 0.001 electrons per bohr³."]}, "run_times": {"this_property": ["Our DFT code, r²SCAN+rVV10 single point with Bader charges (18 atoms, 75 k-points): 16 s on 16 vCPUs (Intel Xeon)."]}}